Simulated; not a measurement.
{"formula": "Cu4Au3Zn4", "space_group": "Immm", "property": "Bader charges", "method": {"name": "r²SCAN, with Bader's analysis of the density", "program": "our DFT code", "known_error": "In our tests on over 100 crystals, our DFT code's and VASP's mean charges of an element differed by 0.01 e in the median, and by about 0.3 e at most, in perchlorates, where our DFT code's match a calculation with all the electrons."}, "notes": ["Sites are numbered by element in the order of the structure's list, and are given only where an element's atoms differ by 0.05 e or more.", "A Bader charge is not an oxidation state: in a salt it's usually smaller, and in an alloy it also counts how the atoms share the space.", "Our own script averages the atoms' charges, and gives any maximum of the density on a bond between two like atoms of a non-metal or metalloid to those atoms.", "Electrons between the atoms, as in an electride, count as an atom's unless the density has a maximum there.", "The values leave out spin–orbit coupling."], "values": {"mean_charges_e": {"Cu": 0.08, "Au": -0.53, "Zn": 0.31}, "charges_of_unlike_sites_e": {"Cu1": 0.16, "Cu2": 0.01, "Zn1": 0.21, "Zn2": 0.42}, "mean_basin_volumes_Å3": {"Cu": 12.1, "Au": 18.9, "Zn": 12.1}}, "structure": {"cell": {"a": 2.745, "b": 4.232, "c": 26.458}, "sites": [["Cu", "4i", 0, 0, 0.4544], ["Cu", "4j", 0.5, 0, 0.1841], ["Au", "2a", 0, 0, 0], ["Au", "4j", 0.5, 0, 0.3617], ["Zn", "4i", 0, 0, 0.2666], ["Zn", "4j", 0.5, 0, 0.0917]], "relaxed_in": "r²SCAN", "starting_structure": "a calculated one from the Alexandria database"}, "ground_state": {"method": "r²SCAN", "program": "our DFT code", "energy_above_hull_meV_per_atom": 72, "magnetic_order": "none"}, "run_times": {"this_property": ["Our DFT code, r²SCAN single point with Bader charges (11 atoms, 576 k-points): 78 s on 4 vCPUs (Intel Xeon)."]}}